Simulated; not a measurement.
{"formula": "LaMoO4Br", "space_group": "Pc", "property": "spontaneous polarisation and its reversal", "method": {"name": "r²SCAN, by the Berry phase along a path from a relaxed non-polar structure, at 0 K", "program": "The DFT code, with our own scripts for that structure, the path, the branch and the barrier", "known_error": "In our tests on 22 ferroelectric phases, the polarisation at 0 K was typically 28% from the one measured at finite temperature and usually too high, by half or more in all five with barriers under 5 meV per atom. At worst it was 6.6 times the measured one in SrBi₂Ta₂O₉ and 3.5 times in Sn₂P₂S₆, or 1.9 and 2.3 times other published values, which we took up only after seeing those misses. No measurement tests the barrier or the field."}, "notes": ["The polarisation is the change from the reference, a non-polar structure halfway to the reversed crystal, on the one branch that the Berry phase follows over 6 points of a path from there to the crystal, which are interpolated and not relaxed. It is the charge that this route carries, and one that moves other atoms, or turns whole molecules, can give another size or the opposite sign.", "The components add as vectors along the cell's oblique axes, and so aren't projections.", "The reference was relaxed with its symmetry held, and is given with its own axes, origin and order of sites.", "The shifts of the crystal's sites run from the reference to the crystal, and are measured from the mean of the O atoms.", "The ideal field comes from the path's steepest slope of the energy against the polarisation, with the whole crystal turning over at once. Real crystals switch at far lower fields, by moving the walls between domains, if they don't break down first.", "References were sought only in the crystal's primitive cell. An antipolar order that needs a larger cell wasn't tried, and could lie far lower, even below the crystal.", "The remaining notes are on the crystal's structure and ground state.", "The gap in r²SCAN is typically 20 to 30% too narrow, by our tests."], "caution": "Some of these results are doubtful; see the notes after them.", "values": {"spontaneous_polarisation_μC_per_cm2": 34.7, "switching_barrier_upper_bound_meV_per_atom": 39.8, "polar_well_depth_upper_bound_meV_per_atom": 2.1, "ideal_switching_field_upper_bound_MV_per_cm": 41.3, "its_components_along_the_axes_μC_per_cm2": {"a": 0.1, "c": 34.7}, "quanta_between_branches_μC_per_cm2": {"a": 33.7, "c": 27.7}, "shifts_along_the_polarisation_Å": {"La1": 0.06, "La2": 0.0, "Mo1": 0.0, "Mo2": 0.64, "O1": -0.01, "O2": 0.01, "O3": 0.0, "O4": 0.0, "O5": -0.03, "O6": 0.05, "O7": -0.02, "O8": 0.01, "Br1": 0.01, "Br2": 0.02}, "reference_band_gap_eV": 2.28, "reference_energy_above_the_crystal_meV_per_atom": 2.1, "reference_structure": {"space_group": "P2_1/c", "cell": {"a": 9.869, "b": 5.883, "c": 8.077, "beta": 90.4}, "sites": [["La", "4e", 0.2185, 0.2023, 0.1281], ["Mo", "4e", 0.3595, 0.7468, 0.4141], ["O", "4e", 0.2728, 0.017, 0.4005], ["O", "4e", 0.2764, 0.0109, 0.848], ["O", "4e", 0.3482, 0.6862, 0.6281], ["O", "4e", 0.4666, 0.2363, 0.6215], ["Br", "4e", 0.0271, 0.748, 0.6241]]}}, "structure": {"cell": {"a": 9.854, "b": 5.863, "c": 8.11, "beta": 90.06}, "sites": [["La", "2a", 0, 0.0457, 0], ["La", "2a", 0.4366, 0.4533, 0.2489], ["Mo", "2a", 0.5788, 0.0029, 0.0353], ["Mo", "2a", 0.8578, 0.4933, 0.7851], ["O", "2a", 0.4915, 0.2673, 0.52], ["O", "2a", 0.4952, 0.261, 0.9701], ["O", "2a", 0.5677, 0.0612, 0.2484], ["O", "2a", 0.6839, 0.491, 0.7425], ["O", "2a", 0.7527, 0.0147, 0.4951], ["O", "2a", 0.8683, 0.4372, 0.9985], ["O", "2a", 0.9411, 0.2327, 0.2703], ["O", "2a", 0.9456, 0.239, 0.7211], ["Br", "2a", 0.1903, 0.4985, 0.9974], ["Br", "2a", 0.2462, 0.0009, 0.2475]], "relaxed_in": "r²SCAN", "starting_structure": "a calculated one from the Materials Project"}, "ground_state": {"method": "r²SCAN", "program": "dft", "energy_above_hull_meV_per_atom": 0, "magnetic_order": "none"}, "notes_on_the_results": {"notes": ["The path has a hump, 41% of the way from the crystal to the reference. It may be far smaller or absent on a better path, and another route could be easier. Without the hump, the barrier would be the reference's own height.", "The path has a gap at every point that was calculated.", "Another reference, in space group P2_1/c, lies 3.1 meV per atom above the crystal. Its unrelaxed path's barrier is 50.6 meV per atom. It gives the same polarisation.", "The search went on to far references, which take a large shear, or a shift of over 1.2 Å for some atom or 0.56 Å as a root mean square, but any that DFT was given couldn't be relaxed, or changed too far as it relaxed."]}, "run_times": {"this_property": ["r²SCAN relaxation, 4 runs (28 atoms, 24 k-points): from 9 s (2 steps) to 53 s (20 steps) on 16 vCPUs (AMD EPYC), summing to 1.9 min.", "r²SCAN single point, 3 runs (28 atoms, 90 k-points): 13 to 17 s each on 16 vCPUs (AMD EPYC), summing to 44 s.", "r²SCAN single point with band energies, 3 runs (28 atoms, 24 k-points): from 13 s (bands at 22 k-points) to 21 s (bands at 73 k-points) on 16 vCPUs (AMD EPYC), summing to 53 s.", "r²SCAN single point with band energies (28 atoms, 24 k-points, bands at 7 k-points): 20 s on 4 vCPUs (Intel Xeon).", "r²SCAN single point with Berry-phase polarisation, 12 runs (28 atoms, 72 k-points): 12 to 28 s each on 16 vCPUs, summing to 3.9 min.", "Together these used 2.0 vCPU-hours."]}}